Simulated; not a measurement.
{"property": "core-level binding energies and their shifts (XPS)", "surface": "bare NiSi(010), in the setting Pnma, whose b is the shortest axis", "species": "SiH3 (silyl radical), adsorbed whole. Its Si is bonded to 2 Ni and 1 Si of the surface; 2 of its H are each bonded to 1 Ni of the surface.", "structure_from": "r²SCAN+rVV10 in our DFT code relaxed it, after a search with a learned potential. It's the lowest structure found in which the adsorbate stays whole, but the search also met a lower product of a reaction. In that functional it lies at -2.74 eV from the clean slab and the free adsorbate.", "series": ["Core levels after adsorption of SiHx on bare NiSi(010), in the setting Pnma, whose b is the shortest axis, changing the number of H", "Core levels after adsorption of SiH3 on bare silicides and aluminides, changing the compound"], "slab": "The slab was cut from the bulk crystal, with 5 atomic layers. The lowest 2 are held at the bulk's places. Here its cell has 40 Ni, 41 Si and 3 H in all, on 1.13 nm², which makes 0.89 of the added species per nm². This five-layer slab takes a (1×2) distortion of up to 0.5 Å, which is calculated and not a measured one, and an adsorbate can change it. The clean face is metastable, as a rearranged form of a slab of 80 atoms lies about 0.1 eV lower in r²SCAN+rVV10.", "definition": "A binding energy is the energy that takes one electron out of that atom's core shell, with the other electrons relaxed and the nuclei held, as in the main line of an X-ray photoelectron spectrum (XPS). It counts from the Fermi level. For a shift from a gas, the clean face's work function is added. A shift is this line less the other, so that a positive one is a higher binding energy. Its initial-state part is the change in the depth of the shell's Kohn–Sham level without a hole, and its final-state part is the rest, which is negative where the hole is better screened. Satellites, multiplets and vibrations are left out.", "method": "Plane-wave PAW DFT in VASP 6.6.1, in r²SCAN, RPBE and PBEsol, all on that one structure, with a cutoff of 450 eV, real-space projectors, Gaussian smearing of 0.15 eV, a shifted 3×3 mesh, and the Coulomb kernel cut off across the vacuum. The PAW files are Ni, Si_GW and H. Each energy is the difference of two self-consistent total energies, with and without the hole (ΔSCF). The hole is spherical and has no spin, and the rest of the core is frozen. The runs have no spin. The electron goes to the Fermi level. Our own classical correction, for a charge and its mirror image with the calculated dipole, takes out the repulsion of the hole's periodic images. Charges are Bader's, from critic2, and count the hole's own. They're only a rough guide to a shift, since a hole makes its atom's basin swell, and the border between two atoms of one element moves easily. So a species' gain of Bader electrons overstates what the hole draws from the slab, most of all where its atom is bonded to the surface. A bond here is a distance within about 0.4 Å of the sum of two covalent radii.", "scale": "The calculation gives only differences, so each functional is made to match one measured line of each element, which no shift depends on: Si 2p3/2 at 107.1 eV in SiH4 gas (our estimate from the 107.3 eV that Ozaki et al., 2016 give for Si 2p, which we take for the doublet's centre); Ni 2p3/2 at 852.8 eV from the Fermi level in NiAl (as given by Hsu et al., 1988).", "known_errors": "Our lab check was on faces of metals, clean and with atoms or small molecules. r²SCAN missed 19 measured shifts of the substrate's own top atoms by 0.07 eV on average, or 20% of their mean size (RPBE by 0.06 eV and PBEsol by 0.06 eV), and by 0.1 at most, and had the right sign in 15 of the 15 of 0.2 eV or more. It missed 34 binding energies by 0.20 eV on average, or 0.05% (RPBE by 0.26 eV and PBEsol by 0.27 eV), and by 0.7 at most. In a change of those from one species or surface to another it missed by 0.29 eV, or 23% of the changes' mean size. That met our own marks. It had no case like this one, with such a species on this sort of substrate, so these values' errors may be larger. The scale of Ni is set in a metallic crystal, and carries over to other materials less well. On such scales r²SCAN's binding energies of gases were off from measurements by -0.1 to +0.1 eV for Sn, -1.2 to -0.3 eV for Ti, -1.1 to -0.3 eV for Cr, +0.3 to +0.4 eV for Fe and +0.2 to +0.9 eV for Co (at most 0.3%), and no other element was tested. A distance between such a line and another element's has that error too, and shifts between like compounds should be surer. On the molecules by which we chose the PAW files, r²SCAN's shifts differed on average from those of all-electron PySCF, whose whole core relaxes, by 0.18 eV for Si (7%; 6 molecules; 0.11 eV in the final-state part alone) and 0.08 eV for Ni (8%; 3 molecules; 0.23 eV in the final-state part alone). In tests on Al, Cu or Ru, a line moved by 0.02 eV on average and 0.07 at most with the holes twice as far apart, at the same coverage (6 holes, in PBEsol); by 0.01 eV on average and 0.02 at most with a finer k-mesh (6 holes, in PBEsol); by 0.04 eV on average and 0.14 at most with a cutoff of 600 eV and exact projectors (6 holes, in r²SCAN). At the top of a tall species the holes' distance moved one by 0.11 eV. No thicker slab of a metal was tested. No shift of a surface species from a free molecule was checked against measurements, and such a one also has the error of the face's vacuum level. The lines are for this coverage, and include the field of the species in the other cells. In three PBEsol tests outside metals, a quarter of the coverage moved a line by 0.14 to 0.37 eV, or 14 to 27% of the species' change to the vacuum level. A line also depends on its structure: bonds 0.02 Å shorter moved one molecule's Hf 4f by 0.22 eV.", "substrate": {"about": "Its own lines are of a hole in a supercell of 96 atoms of the bulk crystal, at the slab's calculated lattice. The scales' crystals have lattices of their own, so even a pure metal's line can differ a little from the one that sets its scale.", "binding_energy_eV": {"Ni 2p3/2": {"r²SCAN": 853.74, "RPBE": 853.68, "PBEsol": 853.66}, "Si 2p3/2": {"r²SCAN": 99.57, "RPBE": 99.68, "PBEsol": 99.77}}, "clean_face's_work_function_eV": {"r²SCAN": 4.72, "RPBE": 4.54, "PBEsol": 4.73}, "work_function_with_the_species_in_r²SCAN_eV": 4.54}, "lines": [{"line": "Si 2p3/2", "atom": "Si1", "which_is": "Si in SiH3, bonded to 3 H, and to 2 Ni and Si of the surface", "atoms_like_it_with_itself": 1, "bond_lengths_ang": {"H": [1.49, 1.61, 1.65], "surface Ni": [2.31, 2.5], "surface Si": [2.33]}, "height_over_the_clean_face's_outermost_heavy_atom_ang": 1.7, "binding_energy_eV": {"r²SCAN": 100.14, "RPBE": 100.15, "PBEsol": 100.17}, "shifts": [{"from": "the substrate's own line", "eV": {"r²SCAN": 0.58, "RPBE": 0.47, "PBEsol": 0.41}, "initial-state_part_in_r²SCAN_eV": 0.15, "final-state_part_in_r²SCAN_eV": 0.43}, {"from": "free SiH4's Si bonded to 4 H", "eV": {"r²SCAN": -2.24, "RPBE": -2.41, "PBEsol": -2.2}, "initial-state_part_in_r²SCAN_eV": 1.42, "final-state_part_in_r²SCAN_eV": -3.66}], "in_r²SCAN": {"bader_charge_without_and_with_the_hole_e": [1.62, 0.37], "species'_gain_of_bader_electrons_with_the_hole": 1.21, "correction_for_the_hole's_images_already_included_eV": -0.01}}, {"line": "Ni 2p3/2", "atom": "Ni2", "which_is": "surface Ni bonded to H and 5 Si, and to Si of the species", "atoms_like_it_with_itself": 1, "bond_lengths_ang": {"H": [1.6], "Si": [2.31, 2.37, 2.48, 2.64, 2.65], "species Si": [2.31]}, "height_over_the_clean_face's_outermost_heavy_atom_ang": 0.2, "binding_energy_eV": {"r²SCAN": 853.17, "RPBE": 853.14, "PBEsol": 853.15}, "shifts": [{"from": "the substrate's own line", "eV": {"r²SCAN": -0.57, "RPBE": -0.53, "PBEsol": -0.51}, "initial-state_part_in_r²SCAN_eV": -0.38, "final-state_part_in_r²SCAN_eV": -0.19}], "in_r²SCAN": {"bader_charge_without_and_with_the_hole_e": [-0.2, 0.12], "correction_for_the_hole's_images_already_included_eV": 0.0}}, {"line": "Si 2p3/2", "atom": "Si3", "which_is": "surface Si bonded to 4 Ni and Si, and to Si of the species", "atoms_like_it_with_itself": 1, "bond_lengths_ang": {"Ni": [2.27, 2.37, 2.39, 2.64], "Si": [2.47], "species Si": [2.33]}, "height_over_the_clean_face's_outermost_heavy_atom_ang": 0.1, "binding_energy_eV": {"r²SCAN": 99.24, "RPBE": 99.33, "PBEsol": 99.46}, "shifts": [{"from": "the substrate's own line", "eV": {"r²SCAN": -0.33, "RPBE": -0.34, "PBEsol": -0.31}, "initial-state_part_in_r²SCAN_eV": -0.26, "final-state_part_in_r²SCAN_eV": -0.07}], "in_r²SCAN": {"bader_charge_without_and_with_the_hole_e": [0.29, -0.78], "correction_for_the_hole's_images_already_included_eV": 0.0}}, {"line": "Ni 2p3/2", "atom": "Ni4", "which_is": "surface Ni bonded to H and 4 Si, and to Si of the species", "atoms_like_it_with_itself": 1, "bond_lengths_ang": {"H": [1.66], "Si": [2.26, 2.28, 2.32, 2.41], "species Si": [2.5]}, "height_over_the_clean_face's_outermost_heavy_atom_ang": 0.2, "binding_energy_eV": {"r²SCAN": 853.21, "RPBE": 853.17, "PBEsol": 853.17}, "shifts": [{"from": "the substrate's own line", "eV": {"r²SCAN": -0.53, "RPBE": -0.51, "PBEsol": -0.49}, "initial-state_part_in_r²SCAN_eV": -0.51, "final-state_part_in_r²SCAN_eV": -0.02}], "in_r²SCAN": {"bader_charge_without_and_with_the_hole_e": [-0.39, -0.01], "correction_for_the_hole's_images_already_included_eV": 0.0}}], "agreement_of_the_functionals": {"shifts_whose_sign_they_agree_on": 5, "shifts_whose_sign_they_disagree_on": 0, "their_mean_span": "0.10 eV, or 12% of the shifts' mean size"}, "clean_face's_top_atoms'_binding_energies_in_r²SCAN_eV": ["Si bonded to 4 Ni and Si, 0.0 Å deep: 98.99", "Ni bonded to 4 Si, 0.0 Å deep: 852.90", "Si bonded to 5 Ni, 0.0 Å deep: 99.49", "Ni bonded to 5 Si, 0.1 Å deep: 852.82", "Ni bonded to 6 Si, 1.4 Å deep: 853.49", "Si bonded to 6 Ni and Si, 1.7 Å deep: 99.35", "Ni bonded to 6 Si, 2.0 Å deep: 853.55"], "structure": {"about": "In Å, with z along the outward normal. The atoms with lines are numbered, and the rest of the species and the slab's nearest atoms follow.", "cell_ang": [[10.179, 0.0, 0.0], [0.0, 11.095, 0.0], [0.0, 0.0, 20.0]], "atoms": ["Si1 0.00 0.00 0.00", "Ni2 -0.59 1.61 -1.54", "Si3 -1.39 -0.91 -1.64", "Ni4 1.85 0.58 -1.57", "H -0.17 -0.21 1.46", "H 1.60 -0.05 -0.06", "H -0.56 1.55 0.05", "Si 3.63 -0.81 -1.76", "Ni -3.12 0.57 -1.74", "Si 2.87 1.57 -3.35", "Si 1.30 2.92 -1.77", "Si 0.40 -0.22 -3.19", "Ni -0.49 -2.48 -3.16", "Si -2.10 1.56 -3.38", "Ni -3.03 -1.89 -3.07", "Si -1.35 3.96 -1.71", "Ni -0.44 3.04 -3.60", "Ni 4.52 1.31 -1.83", "Ni 2.04 -1.87 -3.13", "Si -1.42 -1.34 -4.95", "Ni 1.98 0.18 -4.97", "Si 6.31 2.80 -1.74", "Ni -0.57 0.86 -5.00"]}, "run_times": ["the ground state of a slab in VASP, in PBEsol and then RPBE and then r²SCAN (84 atoms): 1,865 s on 16 vCPUs (AMD EPYC).", "a core hole of a slab in VASP, in PBEsol and then RPBE and then r²SCAN, 4 runs (84 atoms): 1,164 to 1,812 s each on 16 vCPUs (AMD EPYC, Intel Xeon)."]}